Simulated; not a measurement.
{"formula": "SrLa3Au4", "space_group": "P4/mmm", "property": "plasma frequency and Fermi velocity", "method": {"name": "r²SCAN", "program": "The DFT code and BoltzTraP2 26.3.1", "known_error": "In our tests on 28 metals, its plasma frequencies missed the measured ones by 13% in the median and were mostly too high, most of all in the magnets Fe and FeSn, at 1.7 and 2.6 times the measured."}, "notes": ["BoltzTraP2 interpolated the bands from 4212 irreducible k-points. The sums over the Fermi surface are at 300 K, without spin–orbit coupling. The plasma frequency is Drude's, unscreened. All electrons are taken to have one mean free path λ, which isn't calculated. Correlations that make electrons heavier are left out."], "values": {"plasma_frequency_eV": 4.73, "rms_fermi_velocity_1e5_m_per_s": 5.36, "resistivity_times_mean_free_path_1e-16_ohm_m2": 12.6, "lowest_plasma_frequency_eV": 4.7, "highest_plasma_frequency_eV": 4.78, "resistivity_times_mean_free_path_along_best_axis_1e-16_ohm_m2": 12.2, "resistivity_times_mean_free_path_along_worst_axis_1e-16_ohm_m2": 12.8}, "structure": {"cell": {"a": 5.35, "c": 7.538}, "sites": [["Sr", "1a", 0, 0, 0], ["La", "1b", 0, 0, 0.5], ["La", "1c", 0.5, 0.5, 0], ["La", "1d", 0.5, 0.5, 0.5], ["Au", "4i", 0, 0.5, 0.2604]], "relaxed_in": "r²SCAN", "starting_structure": "a calculated one from the Alexandria database"}, "ground_state": {"method": "r²SCAN", "program": "dft", "energy_above_hull_meV_per_atom": 55, "magnetic_order": "none"}, "notes_on_the_results": {"notes": ["The plasma frequency is 4.70 eV in the ab plane and 4.78 along c, with a root mean square of 4.73. On their own k-mesh, these sums have 0.80 states per eV and atom at the Fermi level.", "The resistivity times λ is 12.8 × 10⁻¹⁶ Ω m² in the ab plane and 12.2 along c, with a harmonic mean of 12.6."]}, "run_times": {"this_property": ["r²SCAN single point with band energies, 2 runs (8 atoms, 216 k-points): 20 s (bands at 48 k-points) and 29 s (bands at 100 k-points) on 4 vCPUs (AMD EPYC).", "r²SCAN single point with band energies, 13 runs (8 atoms, 216 k-points): from 17 s (bands at 1,053 k-points) to 28 s (bands at 320 k-points) on 16 vCPUs (AMD EPYC), summing to 4.6 min.", "BoltzTraP2, band interpolation and Boltzmann transport, 5 runs (8 atoms, 7 bands): from 5 s (48 irreducible k-points) to 19 s (1,521 irreducible k-points) on 4 vCPUs (AMD EPYC), summing to 43 s.", "BoltzTraP2, band interpolation and Boltzmann transport (8 atoms, 7 bands, 4,212 irreducible k-points): 82 s on 32 vCPUs (Intel Xeon).", "Together these used 2.1 vCPU-hours."]}}